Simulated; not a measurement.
{"formula": "GeSi3", "space_group": "P-4m2", "property": "a dopant's or impurity's charge states, levels and formation energy", "of": {"defect": "interstitial Al"}, "series": ["Guests between the atoms in GeSi3 (P-4m2)", "Al between the atoms in different crystals"], "results": {"r²SCAN": {"method": {"name": "r²SCAN supercell at one k-point, searched from several starting structures in PBEsol, corrected for its size, and set against HSE06's band edges, with the energies of the states that are stable or nearly so from a larger supercell of 96 atoms at four k-points", "program": "VASP 6.6.1 for the supercells and the alignment of the band edges, and our DFT code for the host's permittivities, gap in HSE06 and competing phases, with our own scripts for the search, the relaxations and the size correction", "known_error": "As it's run here, against 10 measured levels of interstitials (all in Si or Ge), this method was 0.08 eV off on average, or 7% of the gap (18% at worst), where guessing mid-gap is 27% off. Any that it didn't find in the gap (2) count as at its edge. That passed our mark. For impurities of all sorts it missed our pass mark in Ge, since it lacked over a fifth of the levels and it often mistook the change from one guest to another: 29 levels were 24% of the gap off on average, and mostly too high. The tests of the method as it's run here weren't blind: the calculation, and our rules for which values count, were refined after results on those cases had been seen, though nothing was fitted to them. Formation energies were checked only for 8 interstitial 3d metals in Si, and were 0.43 eV (16%) from measured ones on average, and mostly too low.", "formation_energies": "They are VASP's, all lowered by 0.03 eV, which is our DFT code's difference from it on single points at a charge of +1, each with its own elements. That is because VASP's PAW files here are lighter."}, "values": {"host_band_gap_in_HSE06_eV": 0.92, "stable_charges": [1, 0], "further_charges_may_be_stable": true, "transition_levels": [{"charges": "+1/0", "rests_on": "a hydrogen-like model with r²SCAN's band mass", "above_valence_band_eV": 0.9, "below_conduction_band_eV": 0.03, "kind": "shallow donor"}], "formation_energy_with_fermi_level_at_valence_band_top_eV": {"+3": 3.16, "+2": 2.5, "+1": 2.25, "0": 3.14}, "formation_energy_with_fermi_level_in_mid_gap_eV": 2.71, "growth_for_these_energies": {"favours_the_defect": "most", "chemical_potentials_from_elements_at_0_K_eV": {"Al": 0.0}, "in_equilibrium_with": ["elemental Al"]}}, "bader_charges": {"method": "Bader's partition of r²SCAN's density in our DFT code, on VASP's structures and spins, in units of e. They are usually much smaller than formal charges.", "doubt": "For this defect, or for many in silicon, our DFT code warned of the partition, or left some electrons in basins without a nucleus. So all these charges may be far off.", "by_the_cell's_charge": {"+1": {"guest": 1.62, "nearest_neighbours": [{"element": "Ge", "count": 2, "mean_charge": -0.39, "in_the_perfect_crystal": -0.37}, {"element": "Si", "count": 8, "mean_charge": -0.14, "in_the_perfect_crystal": 0.1}]}}}, "second_code": {"method": "Our DFT code repeated the stable states in r²SCAN as single points on VASP's structures and spins, with its own PAW files and its own energies of the elements. It then searched each for a lower electronic state, with the spin free and the atoms held. The structures, the band edges, any change in a larger supercell and any hydrogen-like estimate are taken from the first calculation, so those aren't checked.", "formation_energy_from_the_elements_in_mid_gap": {"VASP_eV": 2.73, "dft_eV": 2.71, "difference_as_percent": -1.0}, "search_by_charge": {"+1": "It found no state more than 0.05 eV lower."}}}, "HSE06": {"method": {"name": "HSE06 supercell at one k-point, with the atoms relaxed from where r²SCAN left them after a search in PBEsol, and corrected for its size, with r²SCAN's changes of energy in a larger supercell of 96 atoms at four k-points", "program": "Our DFT code, after the semilocal runs in VASP 6.6.1, with our own scripts for the search, the relaxations and the size correction", "known_error": "As it's run here, against 9 measured levels of interstitials (all in Si or Ge), this method was 0.13 eV off on average, or 12% of the gap (28% at worst), where guessing mid-gap is 26% off. Any that it didn't find in the gap (2) count as at its edge. That missed our pass mark, since it lacked over a fifth of the levels. It gave no value for 1 more. For impurities of all sorts it missed our pass mark in Ge, since it lacked over a fifth of the levels and it often mistook the change from one guest to another: 30 levels were 24% of the gap off on average, and mostly too high. The tests of the method as it's run here weren't blind: the calculation, and our rules for which values count, were refined after results on those cases had been seen, though nothing was fitted to them."}, "values": {"host_band_gap_eV": 0.91, "stable_charges": [1, 0], "further_charges_may_be_stable": true, "transition_levels": [{"charges": "+1/0", "rests_on": "a hydrogen-like model with r²SCAN's band mass", "above_valence_band_eV": 0.88, "below_conduction_band_eV": 0.03, "kind": "shallow donor"}]}, "second_code": {"method": "For a random sample, VASP repeated this study in HSE06 with its own PAW files, from the same structures of r²SCAN's, which it relaxed. It shares the host's gap, the step from the supercell's k-point to the valence-band top, the permittivity and r²SCAN's changes in a larger supercell. It tried only the spins that r²SCAN had, and made no search for a lower state.", "formation_energy_from_the_elements_in_mid_gap": {"dft_eV": 2.73, "VASP_eV": 2.7, "difference_as_percent": -1.0}, "result": "Neither code has a settled deep level."}}, "DD-RSH-CAM": {"method": {"name": "DD-RSH-CAM supercell at one k-point, with the atoms relaxed from where r²SCAN left them after a search in PBEsol, and corrected for its size, with r²SCAN's changes of energy in a larger supercell of 96 atoms at four k-points", "program": "Our DFT code, after the semilocal runs in VASP 6.6.1, with our own scripts for the search, the relaxations and the size correction", "known_error": "As it's run here, against 9 measured levels of interstitials (all in Si or Ge), this method was 0.23 eV off on average, or 20% of the gap (54% at worst), and mostly too high, where guessing mid-gap is 26% off. Any that it didn't find in the gap (2) count as at its edge. That missed our pass mark, since it lacked over a fifth of the levels. It gave no value for 1 more. For impurities of all sorts it missed our pass mark in Ge, since it lacked over a fifth of the levels and it often mistook the change from one guest to another: 30 levels were 23% of the gap off on average, and mostly too high. The tests of the method as it's run here weren't blind: the calculation, and our rules for which values count, were refined after results on those cases had been seen, though nothing was fitted to them."}, "values": {"host_band_gap_eV": 0.86, "stable_charges": [1, 0], "further_charges_may_be_stable": true, "transition_levels": [{"charges": "+1/0", "rests_on": "a hydrogen-like model with r²SCAN's band mass", "above_valence_band_eV": 0.83, "below_conduction_band_eV": 0.03, "kind": "shallow donor"}]}, "second_code": {"method": "For a random sample, VASP repeated this study in DD-RSH-CAM with its own PAW files, from the same structures of r²SCAN's, which it relaxed. It shares the host's gap, the step from the supercell's k-point to the valence-band top, the permittivity and r²SCAN's changes in a larger supercell. It tried only the spins that r²SCAN had, and made no search for a lower state.", "result": "Neither code has a settled deep level."}}}, "agreement": "The functionals r²SCAN, HSE06 and DD-RSH-CAM agree that this defect can turn positive (a donor level), and that it is stable at a charge of +1 and 0. A level counts here however deep it is, and needn't dope the crystal. Further charges may be stable in each. The one level that can be compared is (+1/0): r²SCAN, HSE06 and DD-RSH-CAM make it shallow by the same hydrogen-like model, and differ by 1% of the gap. These results aren't independent: the hybrids start from r²SCAN's structures and spins, or from each other's, and try no other charge, and r²SCAN takes HSE06's band edges.", "formation_energy_from_the_elements_in_mid_gap": {"about": "The guest comes from its element at 0 K, and any atom that it replaces returns to its own, so no compound limits their chemical potentials. The Fermi level is in the middle of HSE06's gap, and each method has its own lowest charge there. The elements have r²SCAN's structures and magnetic orders in each method, but for weak moments and moves worth under 0.05 eV, and any change that r²SCAN found in a larger supercell is added in each. Unless it's noted otherwise, the r²SCAN and rev-vdW-DF2 values are VASP's, shifted by our DFT code's difference from it on single points in r²SCAN. The HSE06 value comes from the same code and supercells as its levels, with no dispersion forces. The rev-vdW-DF2 value comes from single points in VASP on r²SCAN's structures and spins, at each charge within 0.5 eV of the lowest in r²SCAN. HSE06's and rev-vdW-DF2's formation energies haven't been checked against measurements.", "r²SCAN": {"program": "VASP, shifted towards our DFT code", "charge": 1, "energy_eV": 2.71}, "HSE06": {"program": "our DFT code", "charge": 1, "energy_eV": 2.73, "by_charge_with_fermi_level_at_valence_band_top_eV": {"+1": 2.27}}, "rev-vdW-DF2": {"program": "VASP, shifted towards our DFT code", "charge": 1, "energy_eV": 2.48}, "agreement": {"on_the_sign": "they agree", "spread_eV": 0.25, "spread_as_percent_of_the_mean_size": 9}}, "explaining_quantities": {"about": "These are for the first supercell, and the charges that came out stable, except those whose energy is only an estimate. Each functional relaxes from the last one's structure, and stops once it's predicted to gain under 8 meV more (16 in r²SCAN, after its first step), so distances may be a few hundredths of an Å off its own minimum, or still the last one's. One k-point can split bonds that should be equal, by as much as 6% for a soft centre in a narrow gap, and so a splitting of that size doesn't show a real distortion. A guest's move off its site may be false too. Orbitals are Kohn–Sham ones at the supercell's one k-point, which misses the band edges, and count from that functional's own valence-band top with no correction for the cell's charge, so they aren't transition levels. The nearest atoms needn't all be bonded.", "host_band_edges_on_r²SCAN's_structure_with_the_mean_potentials_aligned": {"r²SCAN": {"valence_band_top_eV": 0.0, "conduction_band_bottom_eV": 0.57}, "HSE06": {"valence_band_top_eV": -0.23, "conduction_band_bottom_eV": 0.69}}, "host_static_permittivity_in_r²SCAN_principal_values": [12.4, 12.4, 12.4], "r²SCAN": {"moments_and_shares": "within VASP's atomic spheres", "by_charge": {"+1": {"no_atom_moved_in_this_functional": true, "nearest_atoms_Å": {"Si": [2.48, 2.49, 2.49, 2.49, 2.75, 2.76, 2.77, 2.79], "Ge": [2.8, 2.83]}, "largest_move_of_a_host_atom_Å": 0.15, "the_cell's_moment_μB": 0, "highest_filled_orbital": {"eV": 0.11, "percent_on_the_guest": 24}, "lowest_empty_orbital": {"eV": 0.93, "percent_on_the_guest": 4}}}}, "HSE06": {"moments_and_shares": "Hirshfeld's and Voronoi's, in our DFT code", "by_charge": {"+1": {"nearest_atoms_Å": {"Si": [2.48, 2.48, 2.48, 2.48, 2.75, 2.76, 2.77, 2.79], "Ge": [2.8, 2.83]}, "largest_move_of_a_host_atom_Å": 0.14, "the_cell's_moment_μB": 0, "highest_filled_orbital": {"eV": 0.2, "percent_on_the_guest": 17}, "lowest_empty_orbital": {"eV": 1.3, "percent_on_the_guest": 3}}}}, "DD-RSH-CAM": {"moments_and_shares": "Hirshfeld's and Voronoi's, in our DFT code", "by_charge": {"+1": {"no_atom_moved_in_this_functional": true, "nearest_atoms_Å": {"Si": [2.48, 2.49, 2.49, 2.49, 2.75, 2.76, 2.77, 2.79], "Ge": [2.8, 2.83]}, "largest_move_of_a_host_atom_Å": 0.15, "the_cell's_moment_μB": 0, "highest_filled_orbital": {"eV": 0.11, "percent_on_the_guest": 16}, "lowest_empty_orbital": {"eV": 1.23, "percent_on_the_guest": 3}}}}}, "structure": {"host": {"relaxed_in": "r²SCAN", "relaxed_by": "our DFT code", "cell": {"a": 3.886, "c": 5.493}, "sites": [["Ge", "1a", 0, 0, 0], ["Si", "1c", 0.5, 0.5, 0.5], ["Si", "2g", 0, 0.5, 0.2549]], "starting_structure": "an ordered model of a disordered alloy, made by putting other elements into a structure from the Materials Project or the Crystallography Open Database and relaxing it with the learned potential PET-OMat"}, "defect_in_r²SCAN": {"supercell_vectors_Å": [[-3.886, -7.771, -5.493], [3.886, -7.771, 5.493], [-7.771, 3.886, 5.493]], "the_16_nearest_atoms_from_the_guest_by_charge_Å": {"+1": [["Si", 2.04, 0.01, 1.41], ["Si", 0.02, -2.04, -1.42], ["Si", 0.02, 2.04, -1.42], ["Si", -2.04, -0.01, 1.42], ["Si", -1.93, 1.95, 0.01], ["Si", -1.93, -1.97, 0.01], ["Si", 1.97, -1.95, 0.01], ["Si", 1.98, 1.96, -0.01], ["Ge", 0.03, 0.0, -2.8], ["Ge", 0.0, 0.0, 2.83], ["Si", -3.86, 1.94, -1.35], ["Si", -3.86, -1.96, -1.35], ["Si", 1.96, 3.88, 1.31], ["Si", 3.9, -1.91, -1.32], ["Si", -1.91, 3.89, 1.35], ["Si", -1.92, -3.9, 1.35]]}}}, "notes": {"on all the methods": ["Charges from +3 to +1 were calculated, in a supercell of 48 atoms whose images lie 10.3 Å apart. There, at one mean-value k-point, away from Γ, VASP relaxed 39 defect structures with PBEsol, and then, with r²SCAN, the best at each charge that the defect held. A relaxation stops, often at its first step in the second functional, once it is predicted to gain under 4 meV more in the first or 8 meV in the second (16 after its first step), and that gain is counted. One that runs out of steps may have up to 50 meV left. The size correction (after Kumagai and Oba) uses a static permittivity of 12.4. Of the structures in PBEsol, 24 began from random places, at charges of +2 and +1. Where PBEsol left other forms near the best there, the lowest few were relaxed in r²SCAN too. Last, three in PBEsol began from the best structure of a nearby charge. That stage found no clearly lower state that is counted.", "No run was made at a charge of 0, so a deeper state there isn't ruled out. No run was made at a negative charge, since the search stops where PBEsol shows no level of the defect's own for more electrons, so such a state isn't ruled out.", "Only its likeliest places and some random ones were calculated, so a lower one may have been missed.", "A guest that takes a host atom's site, and leaves that atom between the others, can count as this defect too, but the search often misses such forms. The values aren't compared with those of the two as separate defects, which may cost less.", "Only the nearest neighbours are listed, so longer bonds may be left out.", "Every value leaves out spin–orbit coupling, which in r²SCAN narrows the host's gap by 0.04 eV (7%).", "The host was relaxed with its symmetry kept. On a coarser k-mesh that both codes took, VASP's gap with the supercell's PAW files differs from our DFT code's in HSE06 by +0.010 eV (+1.1%), and in DD-RSH-CAM by +0.031 eV (+3.5%).", "DD-RSH-CAM's share of exact exchange comes from the electronic permittivity in r²SCAN, and wasn't made self-consistent. Fitted to the screening in the random-phase approximation on r²SCAN's bands, its inverse range is 1.23 Å⁻¹.", "The search can still miss a lower structure. In 91 settled defects of a random sample, twelve further random starting structures at each charge that they held lowered the least energy at some Fermi level by over 0.1 eV in 11, in r²SCAN's first supercell. The median of those falls was 0.4 eV (17% of the gap), and the largest 1.9 eV. Counting unstable charges too, 27 of 424 states fell by over 0.1 eV. This record's values include no such further random structures.", "To scale any error here, 0.1 eV is 11% of this crystal's gap in HSE06. The tests and other runs of ours that the methods' notes cite mostly used earlier builds of the programs."], "on r²SCAN": ["Aligned by the mean electrostatic potential, HSE06's valence-band top lies 0.23 eV below r²SCAN's, and its conduction-band bottom 0.12 eV above r²SCAN's, whose gap is 0.57 eV with the supercell's settings. Unless it is said below, a deep level stays put while those edges move, so its depth changes by that edge's shift.", "With r²SCAN, VASP also relaxed the states that are stable or nearly so in a larger supercell, of 96 atoms whose images lie 13.5 Å apart, and corrected them likewise. That changed their energies by +0.07 eV at +2 and +0.04 eV at +1. In that cell they and the perfect crystal were last relaxed with four k-points in place of one, which by itself changed their energies by up to 0.09 eV, except that a state with a trapped or a widely spread carrier kept one, and takes that change from a state without it. The results include those changes, while the structures are the first cell's. Any other charge takes the change of the nearest one that was repeated. Counting from the valence-band top, the first cell alone gave (+1/0) shallow, about 0.029 eV from the conduction-band bottom by a hydrogen-like model.", "The level (+1/0) is shallow: no supercell had that charge, and a hydrogen-like model with a calculated band mass of 0.33 free-electron masses binds it by roughly 0.029 eV.", "At a charge of +1, it has 8 Si at 2.48 to 2.79 Å and 2 Ge at 2.82 Å.", "At a charge of +3 and +2, where it isn't stable, the last carriers may be the band's own, which only so small a cell holds near the defect. The size correction reaches 1.9 eV in the first supercell, so the energy at a charge of +3 is less sure.", "The chemical potentials rest on energies at 0 K in r²SCAN, by our DFT code, of the elements, the host and any competing phases, each relaxed within its symmetry and searched for lower magnetic states in small cells. Those phases were picked from lists of known and predicted crystals by earlier calculations and learned potentials' estimates, so one may have been missed. Unmeasured cells that seem to be only the host with a little of the guest weren't counted."], "on HSE06": ["Our DFT code then relaxed the perfect cell and three of the defect's structures in HSE06, on the same lattice. The perfect cell's atoms hardly moved. The valence-band top and the gap of 0.91 eV are HSE06's by our DFT code for the crystal's own cell, whose atoms were relaxed likewise, but on a k-mesh and with its symmetry kept. That narrowed the gap by 0.01 eV.", "At each structure's end our DFT code searched for a lower electronic state, with the net spin free. The atoms were held in that search, so it can miss a state that is lower only once they have moved. For the states that count it found none more than 0.03 eV lower.", "With r²SCAN, VASP also relaxed the states that are stable or nearly so in a larger supercell, of 96 atoms whose images lie 13.5 Å apart, and corrected them likewise. That changed their energies by +0.07 eV at +2 and +0.04 eV at +1. In that cell they and the perfect crystal were last relaxed with four k-points in place of one, which by itself changed their energies by up to 0.09 eV, except that a state with a trapped or a widely spread carrier kept one, and takes that change from a state without it. HSE06 wasn't run in that cell, and its energies at those charges are given the same changes. Any other charge takes the change of the nearest one that was repeated.", "As the Fermi level rises through the gap, the defect's charge goes from +1 to 0. (+1/0) is shallow: no supercell had that charge, and a hydrogen-like model with a calculated band mass of 0.33 free-electron masses binds it by roughly 0.029 eV. No negative state was found to be stable in the gap.", "Counting from the valence-band top, the study from r²SCAN's energies, in HSE06's gap of 0.92 eV on r²SCAN's structure, has (+1/0) shallow, about 0.029 eV from the conduction-band bottom by a hydrogen-like model.", "At a charge of +1, it has 8 Si at 2.48 to 2.79 Å and 2 Ge at 2.80 to 2.83 Å.", "At a charge of +3 it can rearrange, but the best such structure that was found misses being stable by 0.50 eV where it comes nearest: it has 6 Si at 2.50 to 2.82 Å and 4 Ge at 2.77 to 2.81 Å.", "The defect's own relaxation in HSE06 gained 0.01 eV at +3, 0.00 eV at +2 and 0.00 eV at +1.", "A shallow level's depth isn't the hybrid's own, since the model takes the mass and permittivity that the study in r²SCAN used."], "on DD-RSH-CAM": ["Our DFT code then relaxed the perfect cell and three of the defect's structures in DD-RSH-CAM, on the same lattice. The perfect cell's atoms hardly moved. The valence-band top and the gap of 0.86 eV are DD-RSH-CAM's by our DFT code for the crystal's own cell, whose atoms were relaxed likewise, but on a k-mesh and with its symmetry kept. That narrowed the gap by 0.03 eV. DD-RSH-CAM's share of exact exchange falls from 100% at short range to 8% at long range, which is the inverse of the crystal's electronic permittivity, and is half way between at 0.4 Å.", "At each structure's end our DFT code searched for a lower electronic state, with the net spin free. The atoms were held in that search, so it can miss a state that is lower only once they have moved. For the states that count it found none more than 0.03 eV lower.", "With r²SCAN, VASP also relaxed the states that are stable or nearly so in a larger supercell, of 96 atoms whose images lie 13.5 Å apart, and corrected them likewise. That changed their energies by +0.07 eV at +2 and +0.04 eV at +1. In that cell they and the perfect crystal were last relaxed with four k-points in place of one, which by itself changed their energies by up to 0.09 eV, except that a state with a trapped or a widely spread carrier kept one, and takes that change from a state without it. DD-RSH-CAM wasn't run in that cell, and its energies at those charges are given the same changes. Any other charge takes the change of the nearest one that was repeated.", "As the Fermi level rises through the gap, the defect's charge goes from +1 to 0. (+1/0) is shallow: no supercell had that charge, and a hydrogen-like model with a calculated band mass of 0.33 free-electron masses binds it by roughly 0.029 eV. No negative state was found to be stable in the gap.", "Counting from the valence-band top, the study from r²SCAN's energies, in HSE06's gap of 0.9 eV, has (+1/0) shallow, about 0.029 eV from the conduction-band bottom by a hydrogen-like model.", "At a charge of +1, it has 8 Si at 2.48 to 2.79 Å and 2 Ge at 2.82 Å.", "At a charge of +3 it can rearrange, but the best such structure that was found misses being stable by 0.60 eV where it comes nearest: it has 6 Si at 2.50 to 2.82 Å and 4 Ge at 2.77 to 2.81 Å.", "The defect's own relaxation in DD-RSH-CAM gained 0.01 eV at +3, 0.00 eV at +2 and 0.00 eV at +1.", "A shallow level's depth isn't the hybrid's own, since the model takes the mass and permittivity that the study in r²SCAN used."]}, "run_times": ["HSE06 single point, with a search for lower states, in our DFT code (48 atoms): 114 s on 8 vCPUs (Intel Xeon).", "HSE06 relaxation, with a search for lower states, in our DFT code, 4 runs (48 to 49 atoms): 33 to 186 s each on 8 vCPUs (AMD EPYC, Intel Xeon).", "HSE06 band edges of the host in our DFT code (4 atoms): 4 s on 16 vCPUs (AMD EPYC).", "HSE06 relaxation of the host's own cell in our DFT code (4 atoms): 11 s on 8 vCPUs (Intel Xeon).", "HSE06 band edges of the host in our DFT code (4 atoms): 14 s on 8 vCPUs (Intel Xeon).", "DD-RSH-CAM single point, with a search for lower states, in our DFT code (48 atoms): 114 s on 8 vCPUs (Intel Xeon).", "DD-RSH-CAM relaxation, with a search for lower states, in our DFT code, 4 runs (48 to 49 atoms): 73 to 120 s each on 8 vCPUs (AMD EPYC).", "DD-RSH-CAM band edges of the host in our DFT code (4 atoms): 4 s on 16 vCPUs (AMD EPYC).", "DD-RSH-CAM relaxation of the host's own cell in our DFT code (4 atoms): 11 s on 8 vCPUs (AMD EPYC).", "DD-RSH-CAM band edges of the host in our DFT code (4 atoms): 12 s on 8 vCPUs (Intel Xeon).", "HSE06 single point of a reference in our DFT code (1 atoms): 11 s on 8 vCPUs (AMD EPYC).", "r²SCAN single point, with a search for lower states, in our DFT code, 2 runs (48 to 49 atoms): 22 to 23 s each on 8 vCPUs (AMD EPYC).", "r²SCAN single point of a reference in our DFT code (1 atoms): 7 s on 8 vCPUs (Intel Xeon)."]}